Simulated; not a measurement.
{"formula": "NiIr", "space_group": "I4_1/amd", "property": "surface energy and work function", "of": {"face": "(0 0 1)", "termination": "NiIr, with NiIr at 1.87 Å beneath it as cut"}, "method": {"name": "r²SCAN on a slab", "program": "dft", "known_error": "In our r²SCAN tests on four faces of Fe and Ni, work functions were 0.25 to 1.0 eV too low, and Fe's mean surface energy matched measurement; other magnets' are untested."}, "notes": ["The slab was started in the crystal's magnetic order, and no other was tried at the face.", "The surface stress is rough: in our test on one face of a metal, it went from 0.8 to 1.9 N/m with the mesh and the thickness.", "The cut breaks 30.3 Ni–Ir (2.61 Å), 15.1 Ir–Ir (2.61 Å) and 15.1 Ni–Ni (2.61 Å) bonds per nm², for the two new faces together.", "The slab is bare and stoichiometric. A learned potential (PET-OMat) chose its cut and starting positions, from which r²SCAN relaxed it. A reconstruction may have been missed, and no other thickness was tried.", "The values leave out spin–orbit coupling."], "caution": "The crystal's structure or ground state is in some doubt; see the notes after the results.", "structure": {"origin_choice": 2, "cell": {"a": 3.636, "c": 7.491}, "sites": [["Ni", "4a", 0, 0.75, 0.125], ["Ir", "4b", 0, 0.25, 0.375]], "relaxed_in": "r²SCAN", "starting_structure": "a calculated one from the Alexandria database", "slab": {"atoms": 24, "thickness_A": 11.2, "surface_cell": {"a": 3.64, "b": 7.27, "gamma": 90.0}}}, "values": {"surface_energy_J_per_m2": 3.18, "work_function_eV": 5.38, "tensile_surface_stress_averaged_over_directions_N_per_m": 3.0, "outer_atoms_move_out_from_slab_middle_A": {"Ni": -0.04, "Ir": -0.08}}, "ground_state": {"method": "r²SCAN", "program": "dft", "energy_above_hull_meV_per_atom": 0, "magnetic_order": "antiferromagnetic", "kind_of_order_is_decided_in_this_method": false}, "notes_on_the_results": {"notes": ["The remaining notes are on the crystal's structure and ground state.", "The magnetic order is undecided, since the lowest states are too close to rank with confidence. Only some starts reach its moments, and DFT often gives such a metal moments that the real one lacks, so this one's may not be real.", "The moments vanish in a run with spin–orbit coupling, so the magnetic order that is given may exist only without it."]}, "run_times": {"this_property": ["The learned potential PET-OMat, first guess at the structure, which DFT may not use (8 atoms): 10 s on 4 vCPUs (AMD EPYC).", "The learned potential PET-OMat, screening and relaxations of candidate slabs, 3 runs (at most 96 atoms): from 19 s (1 face) to 1.8 min (13 faces) on 16 vCPUs (AMD EPYC), summing to 2.9 min.", "r²SCAN relaxation in a fixed cell, 3 runs (spin-polarised, cell with vacuum): from 47 s (24 atoms, 50 k-points, 4 steps) to 2.4 min (40 atoms, 36 k-points, 4 steps) on 16 vCPUs (AMD EPYC), summing to 4.0 min.", "r²SCAN single point, 6 runs (spin-polarised): from 49 s (8 atoms, 2,160 k-points) to 3.1 min (40 atoms, 64 k-points, cell with vacuum) on 16 vCPUs (AMD EPYC), summing to 8.7 min.", "Together these used 4.2 vCPU-hours.", "These runs were for 3 cuts of its faces together."]}}